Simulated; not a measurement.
{"formula": "V9O17", "space_group": "P-1", "property": "dielectric response", "method": {"name": "PBEsol+U (U = 2.4 eV on V) perturbation theory, at 0 K, in its magnetic order", "program": "dft", "known_error": "In our tests of PBEsol on magnetic insulators, nearly all with a U, the electronic permittivity was typically 17% above the measured one (17 crystals, whose mean errors ran from 5 to 40%), and the static one typically 15% off, mostly too high, and at worst by about 43% (19, many measured at room temperature)."}, "notes": ["The remaining notes are on the crystal's structure and ground state.", "In our tests on oxides, the gap in r²SCAN with a U missed measured ones by 0.5 eV on average, and was about as often too wide as too narrow.", "r²SCAN+U can choose the wrong magnetic order, or give one to a crystal that really has none."], "caution": "Some of these results are doubtful; see the notes after them.", "values": {"static_permittivity": null, "electronic_permittivity": null, "ionic_permittivity": null, "refractive_index": null, "principal_refractive_indices": null, "birefringence": null, "reflectance_below_the_gap": null, "electronic_polarisability_Å3_per_formula_unit": null, "static_permittivity_tensor": null, "electronic_permittivity_tensor": null, "born_charges_e": null, "infrared_active_frequencies_cm-1": null, "permittivity_that_each_adds": null, "other_optical_frequencies_cm-1": null, "highest_polar_longitudinal_frequency_cm-1": null}, "structure": {"cell": {"a": 5.438, "b": 6.946, "c": 14.538, "alpha": 95.64, "beta": 89.9, "gamma": 107.31}, "sites": [["V", "1a", 0, 0, 0], ["V", "1c", 0, 0.5, 0], ["V", "2i", 0.1487, 0.3924, 0.7755], ["V", "2i", 0.149, 0.8928, 0.7753], ["V", "2i", 0.2718, 0.9038, 0.3339], ["V", "2i", 0.2721, 0.4173, 0.3437], ["V", "2i", 0.302, 0.8059, 0.5467], ["V", "2i", 0.2913, 0.3028, 0.542], ["V", "2i", 0.4252, 0.7995, 0.1075], ["V", "2i", 0.4159, 0.3022, 0.1198], ["O", "2i", 0.0348, 0.816, 0.4579], ["O", "2i", 0.0607, 0.6374, 0.1263], ["O", "2i", 0.0434, 0.1066, 0.7262], ["O", "2i", 0.1057, 0.7582, 0.6384], ["O", "2i", 0.1227, 0.2927, 0.0357], ["O", "2i", 0.1348, 0.6185, 0.3071], ["O", "2i", 0.2077, 0.2719, 0.2198], ["O", "2i", 0.2201, 0.0294, 0.8981], ["O", "2i", 0.3017, 0.546, 0.4815], ["O", "2i", 0.2842, 0.6793, 0.8041], ["O", "2i", 0.2966, 0.0116, 0.0813], ["O", "2i", 0.3551, 0.1878, 0.4054], ["O", "2i", 0.3592, 0.6672, 0.9885], ["O", "2i", 0.3741, 0.4377, 0.6605], ["O", "2i", 0.4616, 0.1037, 0.5716], ["O", "2i", 0.456, 0.398, 0.846], ["O", "2i", 0.4788, 0.9468, 0.2444]], "relaxed_in": "r²SCAN+U (U = 1 eV on V)", "starting_structure": "a calculated one from the Materials Project"}, "ground_state": {"method": "r²SCAN+U", "program": "dft", "energy_above_hull_meV_per_atom": 3, "magnetic_order": "ferromagnetic", "kind_of_order_is_decided_in_this_method": false}, "notes_on_the_results": {"notes": ["In r²SCAN+U the gap is under 0.3 eV, so the crystal was relaxed again in PBEsol+U, with a U of 2.4 eV on V. These results are for that crystal, and the structure that is given is the one from which it began. The new cell is 0.6% smaller, and its gap on the k-mesh is 0.08 eV.", "The numbers that follow are only as calculated, and are too unsure to count as results. In PBEsol+U the gap is only 0.07 eV, under our limit of 0.1 eV, below which the response to a field may not be converged.", "Electronic permittivity ε∞, with the ions held: principal values of 13.33, 14.07 and 19.37, with a mean of 15.59. Well below the gap and above the vibrations, the mean gives a refractive index of 3.949, and the birefringence is 0.750. The least direct gap is only 0.33 eV in PBEsol+U, whose gaps are usually too narrow, so the electronic permittivity and the figures that grow with it may be too large. In our tests r²SCAN's ε∞ was 7% above measurement in GaAs, but 29% in Cu₂O, whose band edge has d states.", "Born charges in e, as means over directions, with their range over an element's sites: V +3.19 to +6.86, O −3.35 to −0.19.", "The static permittivity is too unsure to count as a result. A polar vibration, at 56 cm⁻¹, is too near zero to tell whether the crystal would distort, since for such a vibration a real frequency under 60 cm⁻¹ can't be told from an imaginary one. As calculated, the static permittivity would be principal values of 36.2, 77.0 and 133, with a mean of 82.0. The polar vibrations' mean frequency, weighted by what each adds and taken over inverse squares, is only roughly 84 cm⁻¹.", "Optical vibrations at Γ, without the longitudinal shift, run from 56 to 783 cm⁻¹, and number 153. The lowest optical vibration's kinetic energy is 93% V, and the highest one's 87% O and 13% V. With the field that a long polar wave brings, the polar vibrations reach 782 cm⁻¹ at most, so the highest frequency is still the 783 of one that isn't polar.", "The remaining notes are on the crystal's structure and ground state.", "The magnetic order is undecided, since the lowest states are too close to rank with confidence."]}, "run_times": {"this_property": ["PBEsol+U single point, 8 runs (52 atoms, spin-polarised): from 19 s (24 k-points) to 2.9 min (192 k-points) on 16 vCPUs (AMD EPYC), summing to 6.3 min.", "PBEsol+U search for the lowest filling of the orbitals (52 atoms, 6 k-points, spin-polarised, light settings): 3.5 min on 16 vCPUs (AMD EPYC).", "PBEsol+U relaxation, 2 runs (52 atoms, spin-polarised): 72 s (40 k-points, 7 steps) and 75 s (80 k-points, 2 steps) on 16 vCPUs (AMD EPYC).", "PBEsol+U single point with band energies, 2 runs (52 atoms, 192 k-points, spin-polarised): 1.9 min (bands at 22 k-points) and 4.7 min (bands at 250 k-points) on 16 vCPUs (AMD EPYC).", "PBEsol+U DFPT Γ-point phonons, permittivity and Born charges with their ground state (52 atoms, 80 k-points, further k-points of its own for the field's response, spin-polarised): 2.0 h on 16 vCPUs (AMD EPYC).", "Together these used 37 vCPU-hours."]}}